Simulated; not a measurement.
{"formula": "VO", "space_group": "R-3m", "property": "relaxed structure and ground state", "method": {"name": "vdW-DF3-opt2", "program": "VASP 6.6.1", "in_general": "The crystal is relaxed with density functional theory in VASP, a plane-wave PAW code, using vdW-DF3-opt2, a nonlocal van der Waals functional, with spin. DFT starts from a learned potential's guess (PET-MAD or PET-OMat) where that lies near the starting structure, and from the starting structure too where the guess goes far. A few collinear magnetic orders are tried wherever a moment survives, and the relaxation keeps the starting symmetry unless such an order lowers it. All this is at 0 K, for perfectly ordered crystals, without zero-point energy, spin–orbit coupling or a Hubbard U. VASP gives the energies, forces and stresses, and our own optimiser moves the atoms and the cell, with the stress corrected for the finite cutoff.", "caveats": ["This functional's exchange is a GGA's, which makes a magnetic insulator's gap far too narrow, or closes it. In our test rev-vdW-DF2 gave NiCl₂ 1.0 eV, where HSE06 gave 4.2.", "Real VO has many of both its V and its O sites empty. This is the ideal structure, with none empty."]}, "notes": ["This functional's exchange is a GGA's, which makes a magnetic insulator's gap far too narrow, or closes it. In our test rev-vdW-DF2 gave NiCl₂ 1.0 eV, where HSE06 gave 4.2."], "structure": {"cell": {"a": 3.169, "c": 6.412}, "sites": [["V", "3a", 0, 0, 0], ["O", "3b", 0, 0, 0.5]], "relaxed_in": "vdW-DF3-opt2", "starting_structure": "a calculated one from the Materials Project", "before_relaxation": {"space_group": "Fm-3m", "cell": {"a": 4.419}, "sites": [["V", "4a", 0, 0, 0], ["O", "4b", 0.5, 0.5, 0.5]]}}, "values": {"volume_Å3_per_atom": 9.29, "density_g_per_cm3": 5.98, "formation_energy_eV_per_atom": -1.848, "band_gap_eV": 0.61, "least_direct_gap_eV": 0.61, "magnetic_order": "antiferromagnetic", "net_spin_moment_μB_per_formula_unit": 0.0, "largest_atomic_spin_moment_μB": 1.7}, "notes_on_the_results": {"notes": ["Relaxed VO: space group R-3m, 2 atoms in the primitive cell, 9.29 Å³ per atom, 5.98 g/cm³", "The crystal began in space group Fm-3m with 2 atoms in the primitive cell, and lost some of that symmetry.", "Neighbours: V has 6 O at 2.12 Å and 6 V at 2.81 Å [VO₆ octahedron, angles 83 to 97°]. O has 6 V at 2.12 Å.", "Formation energy: −1.848 eV per atom, from bcc V (space group Im-3m) and O₂ molecules.", "Magnetism: antiferromagnetic, with no net moment. Spins are opposed in all of the V–V pairs at 2.81 Å and in none at 3.17 Å. The spins form alternating (001) layers, 2.1 Å apart. In the usual cubic axes of the undistorted crystal, they are (111) layers. The pairs that O bridges at over 140° are V–O–V at 4.24 Å (180°), all opposed. The moments within atomic spheres, whose radii are about 0.4 of each atom's shortest bond and so grow with it, are V ±1.70 μB.", "This is the lowest state found from ten collinear starts. On one structure from earlier in the search, far from the final one, rougher runs with fewer k-points give the states these energies in meV per V, by the share of V–V pairs that are opposed: 2/3 at 3.00 Å and 1/3 at 4.24 Å, −288; 2/3 at 3.00 Å and none at 4.24 Å, −271; this order (half at 3.00 Å and all at 4.24 Å), −134; parallel (1.3 μB on V), 0. With each relaxed and with the full k-points, this state lies 370 meV per V below parallel spins. The order that is lowest in the list ends 97 meV per V above this one.", "This order ends lower than in the list, after a relaxation that strains the crystal by up to 13.5%.", "Band gap (vdW-DF3-opt2): 0.61 eV, direct. That is in the zone of the magnetic cell, which is twice as large as the crystal's primitive cell and folds its bands."]}, "run_times": {"this_calculation": ["The learned potential PET-OMat, first guess at the structure, which DFT may not use (2 atoms): 6 s on 4 vCPUs (AMD EPYC).", "VASP, vdW-DF3-opt2 single point, 18 runs: from 9 s (2 atoms, 9×9×9 k-mesh, light settings) to 4.1 min (8 atoms, 2,000 k-points, spin-polarised) on 16 vCPUs, summing to 18 min.", "The learned potential PET-OMat, finite-difference Hessian to precondition DFT's relaxation, 17 runs: from 7 s to 12 s (both of those: 2 atoms) on 4 vCPUs, summing to 2.6 min.", "VASP, vdW-DF3-opt2 relaxation, 21 runs: from 43 s (2 atoms, 18×18×18 k-mesh, 3 steps) to 11 min (2 atoms, 18×18×18 k-mesh, spin-polarised, 4 steps) on 16 vCPUs, summing to 1.7 h.", "VASP, vdW-DF3-opt2 single point with band energies (4 atoms, 675 k-points, bands at 405 k-points, spin-polarised): 2.4 min on 16 vCPUs (AMD EPYC).", "Together these used 33 vCPU-hours."]}}